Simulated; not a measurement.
{"step": "CHCCCHC* → CHCC* + CHC*", "face": "C49-TiSi₂(021)", "about": "Part of a network of reactions for the thermal atomic layer deposition of TiSi2 on itself. The slab was cut from the crystal at rev-vdW-DF2's lattice (a = 3.537, b = 13.585, c = 3.572 Å), and is 8.6 Å thick, with its lowest 56% of atoms held and Si outermost. In rev-vdW-DF2 it had the lowest surface energy, by only 0.1%, of 34 endings of 9 low-index faces that aren't polar, each in its smallest cell, at chemical potentials midway between those of the film's equilibria with its two neighbouring solids. In rev-vdW-DF2's tests of this slab with Cl, CO and an adatom, a finer k-mesh than the energies' moved an energy of adsorption by up to 0.010 eV (0.7%), a wider cell (where the site was the same) by 0.01 eV (0.8%), and more held layers by 0.04 eV (3.3%), where the percentages are of those energies' mean size. By rev-vdW-DF2's static energies this ending would take up more Si even at the film's Si-poor limit, so a lone fragment here binds to a face that would probably be partly covered. The solid TiSi2 of a cycle's reactions is the usual form, against which this one's static energy is -0.015 eV an atom in rev-vdW-DF2. The film is taken to be this form of the crystal, though it may grow in another, or be amorphous.", "method": "Plane-wave PAW DFT in our DFT code. rev-vdW-DF2 made the structures and vibrations, from starts that learned potentials proposed, and r²SCAN+rVV10, optB88-vdW and RPBE are single points on those structures. optB88-vdW is close kin to rev-vdW-DF2, so their agreement shows little, and RPBE has no dispersion, so it binds large fragments too weakly. A star marks what is adsorbed. Each fragment is alone in its cell on a clean face, where a film that grows is crowded and rough. Energies are electronic, with no zero-point energy unless they say so. The slab is Ti30Si60, with its lowest 50 atoms held, in a cell of 1.36 nm² by 25 Å, with a dipole correction. Its k-mesh is 2×2 shifted for structures and 3×3 for energies, which are extrapolated from a Gaussian smearing of 0.2 eV. Each energy had a search for lower electronic states. rev-vdW-DF2's also tested for a magnet, and the other methods have spin only where it found one. Wavenumbers are with the slab held still, so by the reduced mass the stretch of a bond to one of its atoms is too low, by up to about half where that atom is much the lighter. Reactants and products are each at their lowest found, and apart, from runs that aren't among those timed here. Atoms count as bonded within 1.22 times the sum of their covalent radii plus 0.1 Å, and hollows of different stacking aren't told apart.", "search": "The learned potential PET-MAD began 18 scans and 40 guesses with the bonds half made, and refined the lowest, which it also tried at 24 other places. Another learned potential climbed from 32 copies of the lowest tops. DFT tried 1 of the lowest paths, and a lower one may exist. Moves between sites and conformers are taken to be faster than the step. One calculator jumped between all these structures, which is the likely cause of any warning on its trajectory's energy.", "known_errors": ["Against 15 barriers of small molecules on Ru, Rh, Ir and NiAl, derived from measurements (three are those of functionals that match molecular beams, one of them RPBE), the mean absolute error was 0.41 eV (46% of the mean size) in rev-vdW-DF2, 0.50 (55%) in r²SCAN+rVV10, 0.35 (39%) in optB88-vdW and 0.16 (18%) in RPBE. On average rev-vdW-DF2 put the 7 from the gas 0.56 eV (77%) too low, the 5 splittings on the surface 0.29 eV (31%) too low and the 3 recombinations 0.28 eV (22%) too high. In rev-vdW-DF2, 29 differences between them of over 0.2 eV (0.87 on average) were 58% off, and 86% had the right sign. So rev-vdW-DF2 missed our pass mark (0.2 eV and 25%, with differences under 50% off and 85% right in sign). RPBE met it. Trends between faces are barely tested. No measured case had a halogen, a precursor or a large ligand, or was on Mo or a silicide.", "A random 162 steps were searched again on PET-MAD alone, about three times as hard and from another seed. In rev-vdW-DF2 its top was over 0.1 eV lower (about 14% of a typical barrier) in 24, and that much higher in 11. Only 10 of the lower ones were converged saddles that lead to the products, and those were at most 0.5 eV lower.", "As a test of the program alone, VASP made r²SCAN+rVV10 single points on the same structures for 1099 steps of smaller fragments without spin. Its barriers differed from our DFT code's by a mean 0.004 eV (0.6% of their mean size), and by at most 0.03."], "outcome": "The top is a saddle that was converged on DFT's forces, with a negative curvature along its mode. DFT relaxations from its two sides gave the structures before and after it. Those could stop at 0.05 eV/Å, so either may be a shelf and no true minimum.", "top_above_the_reactants_eV": {"rev-vdW-DF2": 1.11, "r²SCAN+rVV10": 1.19, "optB88-vdW": 1.13, "RPBE": 1.09, "range": "0.10 eV, 9% of their mean size (0.08 eV without RPBE)"}, "reaction_energy_eV": {"rev-vdW-DF2": 0.2, "r²SCAN+rVV10": 0.2, "optB88-vdW": 0.17, "RPBE": 0.14, "range": "0.06 eV, 34% of their mean size (0.03 eV without RPBE)", "signs": "agree"}, "rates": {"about": "By transition-state theory, at kT/h over the highest in free energy of the top and the two sides, with no tunnelling, diffusion or count of equivalent paths. Where two fragments meet, a constant is per site, and is to be multiplied by both coverages. The adsorbate's atoms vibrate harmonically on a rigid slab, with imaginary modes and those under 50 cm⁻¹ raised to that, which understates the entropy of what is loosely bound.", "°C": [200, 300, 400], "forward": {"rev-vdW-DF2_zero_point_change_to_the_top_eV": -0.08, "rev-vdW-DF2_prefactor_over_the_top_at_300_°C_per_s": "2.6e+13", "log10_rate_constant_per_s": {"rev-vdW-DF2": [2.3, 4.4, 5.8], "r²SCAN+rVV10": [1.5, 3.7, 5.2], "optB88-vdW": [2.1, 4.2, 5.6], "RPBE": [2.6, 4.6, 6.0], "range": [1.1, 0.9, 0.8], "range_without_RPBE": [0.8, 0.7, 0.6]}}, "backward": {"rev-vdW-DF2_zero_point_change_to_the_top_eV": -0.03, "rev-vdW-DF2_prefactor_over_the_top_at_300_°C_per_s": "4.8e+12", "log10_rate_constant_per_s": {"rev-vdW-DF2": [3.3, 4.9, 6.1], "r²SCAN+rVV10": [2.4, 4.2, 5.5], "optB88-vdW": [2.7, 4.5, 5.7], "RPBE": [2.9, 4.6, 5.8], "range": [0.9, 0.7, 0.6], "range_without_RPBE": [0.9, 0.7, 0.6]}}}, "in_rev-vdW-DF2": {"apart": {"CHCCCHC*": "C to 2 Si and 2 Ti; C to 1 Ti; C to 1 Si and 1 Ti (×2); C to 1 Si and 2 Ti", "CHC*": "C to 1 Si and 2 Ti; C to 1 Si and 1 Ti", "CHCC*": "C to 1 Si and 2 Ti; C to 1 Ti; C to 1 Si and 1 Ti"}, "along_the_path": {"before": {"eV_against_the_top_on_the_structures_mesh": -0.66, "parting_C2–C4_Å": 1.48, "bonded": "C to 1 Si and 2 Ti; C to 1 Ti; C to 1 Si and 1 Ti (×2); C to 2 Ti"}, "top": {"eV_against_the_top_on_the_structures_mesh": 0.0, "parting_C2–C4_Å": 1.84, "bonded": "C to 1 Si and 2 Ti; C to 1 Si and 1 Ti (×3); C to 1 Ti"}, "after": {"eV_against_the_top_on_the_structures_mesh": -0.7, "parting_C2–C4_Å": 2.81, "bonded": "C to 1 Si and 2 Ti (×2); C to 1 Si and 1 Ti (×2); C to 1 Ti"}}, "at_the_top": {"bonds_to_the_slab_Å": {"C1–Si(s)": [1.84], "C1–Ti(s)": [2.18, 2.27], "C2–Si(s)": [2.1], "C2–Ti(s)": [2.22], "C4–Si(s)": [1.92], "C4–Ti(s)": [2.26], "C5–Ti(s)": [2.31], "C6–Si(s)": [1.91], "C6–Ti(s)": [2.44]}, "own_bonds_Å": {"C1–C2": 1.45, "C2–H3": 1.1, "C2–C4": 1.84, "C4–C5": 1.32, "C5–C6": 1.34, "C6–H7": 1.09}, "bader_charge_e": -3.35, "bader_charges_e": {"C1": -1.25, "C2": -0.54, "H3": 0.11, "C4": -0.7, "C5": -0.42, "C6": -0.64, "H7": 0.1}, "work_function_eV": {"clean": 4.95, "with_it": 4.52}, "d_band_centre_of_the_bonded_atoms_when_clean_eV": 1.01, "largest_move_of_a_slab_atom_Å": 0.31, "wavenumbers_cm-1": "338i 193 237 316 343 375 422 462 505 542 550 562 678 800 984 1013 1088 1142 1735 3024 3038", "structure_Å": "C1 0.00 0.00 0.38; C2 0.33 -1.35 0.80; H3 0.22 -1.68 1.84; C4 2.11 -1.76 0.64; C5 2.50 -2.99 0.94; C6 2.79 -4.29 0.99; H7 3.33 -4.76 1.82; Ti(s) -1.42 1.18 -0.94; Ti(s) 1.12 -0.95 -1.23; Si(s) 1.10 1.45 0.12; Si(s) -0.60 -2.83 -0.36; Si(s) 3.52 -0.57 0.10; Ti(s) 3.74 -3.25 -1.00; Si(s) 2.04 -5.34 -0.42"}}, "notes_on_the_results": {"doubts": ["CHCCCHC* moves an atom of the slab by 0.99 Å, so it doesn't simply lie on the face as that was cut."]}, "run_times": ["a search for a fragment's poses with the learned potential PET-MAD (97 atoms): 561 s on 16 vCPUs (AMD EPYC).", "a search for a step's saddles with the learned potential PET-MAD (97 atoms): 857 s on 16 vCPUs (Intel Xeon).", "rev-vdW-DF2 search for a saddle and its ends in our DFT code, with the learned potential PET-MAD choosing the steps (97 atoms): 534 s on 16 vCPUs (AMD EPYC).", "rev-vdW-DF2 relaxation of a slab in our DFT code (90 atoms): 52 s on 16 vCPUs (Intel Xeon).", "rev-vdW-DF2 single point on a slab in our DFT code, with a search for lower electronic states, 3 runs (90 to 97 atoms): 31 to 283 s each on 16 vCPUs (AMD EPYC, Intel Xeon).", "r²SCAN+rVV10 single point on a slab in our DFT code, with a search for lower electronic states, 2 runs (90 to 97 atoms): 119 to 498 s each on 16 vCPUs (AMD EPYC, Intel Xeon).", "optB88-vdW single point on a slab in our DFT code, with a search for lower electronic states, 2 runs (90 to 97 atoms): 33 to 69 s each on 16 vCPUs (AMD EPYC).", "RPBE single point on a slab in our DFT code, with a search for lower electronic states, 2 runs (90 to 97 atoms): 33 to 44 s each on 16 vCPUs (AMD EPYC).", "searches for saddles and their ends with a learned potential, and not DFT (97 atoms): 17 s on one shared H100.", "rev-vdW-DF2 force constants of an adsorbate by finite differences in our DFT code, 2 runs (97 atoms): 296 to 349 s each on 16 vCPUs (AMD EPYC)."]}